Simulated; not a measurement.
{"formula": "Y3AlC3", "space_group": "Pmma", "property": "Seebeck coefficient against doping and temperature", "of": {"carriers": "electrons"}, "method": {"name": "Boltzmann equation at a constant relaxation time, on r²SCAN's bands with spin–orbit coupling and without rVV10", "program": "The DFT code and BoltzTraP2 26.3.1", "known_error": "In our tests on six undoped semimetals at 300 K, it had the wrong sign in four, and missed the measured coefficients by 9 to 177 μV/K. In later tests with the DFT code on ScAs and WSi₂, whose bands overlap by over 1 eV, it had the right signs, and missed their small coefficients by up to 7 μV/K. Our only test on a doped crystal whose bands overlap by over 0.1 eV in r²SCAN was Cu₃SbSe₄, which is really a semiconductor, and there it missed measured coefficients by up to 340 μV/K. Our checks add no k-points between the lines that a note describes, so a value can occasionally be off by several times what they show, above all where many bands cross near an edge, as in a supercell."}, "notes": ["Each mass is that of one parabolic band with as many electrons and the same conductivity or Seebeck coefficient. Those are of the electrons alone, and count the undoped crystal's own among them.", "The values without an axis are for grains of all orientations side by side.", "While one sign of carrier conducts, the coefficient depends on how the relaxation time changes with energy, and not on its length. The second set of values has scattering in proportion to the density of states, which in doped crystals missed measurements by more, nearly always falling short, and sometimes had the wrong sign. Among undoped semimetals it had the measured sign in CoSi, NbP, NbAs, TaAs and ScAs, but on r²SCAN's bands not in Fe₂VAl.", "Doping only moves the Fermi level in the static crystal's bands, which is crude at 10²¹ per cm³. Phonon drag and polarons are left out, and whether the crystal can be so doped or so heated isn't calculated."], "caution": "Some of these results are doubtful; see the notes after them.", "structure": {"cell": {"a": 7.03, "b": 3.566, "c": 9.96}, "sites": [["Y", "2e", 0.25, 0, 0.0426], ["Y", "4j", 0.0089, 0.5, 0.3013], ["Al", "2e", 0.25, 0, 0.4934], ["C", "2e", 0.25, 0, 0.2915], ["C", "4j", 0.0087, 0.5, 0.9343]], "relaxed_in": "r²SCAN+rVV10", "starting_structure": "a calculated one from the Materials Project"}, "values": {"net_doping_per_cm3": [1e+18, 1e+19, 1e+20, 1e+21], "seebeck_coefficient_microvolt_per_K": {"300 K": [2, 2, 2, 2], "600 K": [0, 1, 1, 4], "900 K": [-2, -2, -2, 2]}, "seebeck_coefficient_with_scattering_by_density_of_states_microvolt_per_K": {"300 K": [-3, -3, -3, -2], "600 K": [-5, -5, -5, -1], "900 K": [-6, -6, -6, -1]}, "seebeck_coefficient_by_axis_microvolt_per_K": {"a": {"300 K": [3, 3, 3, 0], "600 K": [-2, -2, -2, -2], "900 K": [-10, -10, -10, -7]}, "b": {"300 K": [-1, -1, -1, 2], "600 K": [1, 1, 1, 6], "900 K": [3, 3, 4, 8]}, "c": {"300 K": [6, 6, 6, 10], "600 K": [6, 6, 7, 13], "900 K": [3, 3, 4, 11]}}, "conductivity_over_relaxation_time_1e18_per_ohm_m_s": {"300 K": [220, 220, 220, 220], "600 K": [220, 220, 220, 210], "900 K": [210, 210, 210, 210]}, "conductivity_over_relaxation_time_by_axis_1e18_per_ohm_m_s": {"a": {"300 K": [260, 260, 260, 250], "600 K": [260, 260, 260, 260], "900 K": [250, 250, 250, 260]}, "b": {"300 K": [290, 290, 290, 290], "600 K": [290, 290, 290, 280], "900 K": [280, 280, 280, 280]}, "c": {"300 K": [110, 110, 110, 100], "600 K": [110, 110, 110, 100], "900 K": [100, 100, 100, 99]}}, "undoped_seebeck_coefficient_microvolt_per_K": {"300 K": 2, "600 K": 0, "900 K": -2}, "undoped_seebeck_coefficient_with_scattering_by_density_of_states_microvolt_per_K": {"300 K": -3, "600 K": -5, "900 K": -6}, "undoped_seebeck_coefficient_by_axis_microvolt_per_K": {"a": {"300 K": 3, "600 K": -2, "900 K": -10}, "b": {"300 K": -1, "600 K": 1, "900 K": 3}, "c": {"300 K": 6, "600 K": 6, "900 K": 3}}, "undoped_conductivity_over_relaxation_time_1e18_per_ohm_m_s": {"300 K": 220, "600 K": 220, "900 K": 210}, "undoped_conductivity_over_relaxation_time_by_axis_1e18_per_ohm_m_s": {"a": {"300 K": 260, "600 K": 260, "900 K": 250}, "b": {"300 K": 290, "600 K": 290, "900 K": 280}, "c": {"300 K": 110, "600 K": 110, "900 K": 100}}, "undoped_carriers_of_each_sign_per_cm3": {"300 K": 3.2e+21, "600 K": 3.2e+21, "900 K": 3.3e+21}, "fermi_level_above_the_conduction_band_bottom_eV": {"300 K": [0.79, 0.79, 0.8, 0.86], "600 K": [0.79, 0.79, 0.8, 0.86], "900 K": [0.79, 0.8, 0.8, 0.86]}, "conductivity_mass_in_electron_masses": {"300 K": [0.77, 0.77, 0.77, 0.81], "600 K": [0.78, 0.78, 0.78, 0.81], "900 K": [0.79, 0.79, 0.79, 0.82]}, "seebeck_mass_in_electron_masses": {"300 K": [0.54, 0.54, 0.55, null], "600 K": [0.61, 0.61, 0.61, 0.63], "900 K": [0.64, 0.64, 0.64, 0.64]}, "highest_power_factor_over_relaxation_time_1e10_W_per_m_K2_s": {"900 K": null}, "doping_at_that_power_factor_per_cm3": {"900 K": null}, "seebeck_coefficient_at_that_power_factor_microvolt_per_K": {"900 K": null}, "overlap_of_these_bands_eV": 1.53}, "ground_state": {"method": "r²SCAN+rVV10", "program": "dft", "energy_above_hull_meV_per_atom": 0, "magnetic_order": "none"}, "notes_on_the_results": {"notes": ["The undoped crystal's own electrons and holes change the coefficient by 10 μV/K or more up to 10²¹ per cm³ at 300 K, up to 10²¹ at 600 K and up to 10²¹ at 900 K, and the second set's often at heavier doping and lower temperature too. Those values, of which some even have their sign reversed, hang on the overlap, and on giving electrons and holes the same relaxation time. r²SCAN can close a real gap. HSE06 gives these bands no gap.", "The bands have an overlap of 1.53 eV, against an overlap of 1.49 eV without spin–orbit coupling. A narrow gap or an overlap can change much with the method, and these results with it.", "Within 0.3 eV of their bottom, the conduction bands have minima at a point near k = (0, 0.43, 0) (2 valleys) and at the zone-boundary point k = (0, 0.5, 0) (one valley, 0.05 eV higher). Here k is in the reciprocal axes of the conventional cell. Valleys with a barrier of under 15 meV between them count as one. Where two bands cross, the interpolation can make the crossing look like a valley.", "The sums count the calculated bands' states within 1.2 eV of the band edges, with BoltzTraP2's limit on the Fermi function's argument (fd._FD_XMAX) set to 60. For the second set, our script finds the mean squared velocity at each energy in bins of 0.005 meV, on up to eight randomly shifted k-meshes.", "BoltzTraP2 interpolated the bands from 1,278 k-points that symmetry leaves distinct, and misses further points in and around the overlap by about 5 meV. The crystal's lattice planes lie up to 10.0 Å apart, so each k-point near a band edge was put on a line of 12 across the zone, at right angles to those planes. As a check, the sums were repeated with lines of half as many, and with a Fourier series that is smoother from one line to the next, and on a coarser mesh of the interpolated bands, each time with other random shifts. That changes the given tables of Seebeck coefficients and conductivities by 2% or less, with a coefficient's size taken as at least 86 μV/K and at most 500. Any that it changes by over 5%, or doesn't give, is null, as is an axis's coefficient wherever its conductivity is. So is any mass or power factor that rests on one, or itself changes by over 10%, or whose best doping isn't settled.", "If the real crystal has a gap, even HSE06 may leave it too narrow or closed, since the structure was relaxed without one, which can move the bonds that set it.", "The undoped values hang on the overlap, and the coefficient above all on the assumption that electrons and holes have the same relaxation time. At 300 K the two sets disagree even in its sign, so the bands alone don't settle it.", "The highest power factor is sought among the dopings of 10¹⁷ to 10²¹ per cm³ that give the coefficient the carriers' own sign, and leave the Fermi level within 0.5 eV of the overlap. At 300 and 600 K there is no such doping."]}, "run_times": {"this_property": ["r²SCAN single point (14 atoms, 40 k-points): 5 s on 4 vCPUs (AMD EPYC 9R45).", "r²SCAN single point (14 atoms, 352 k-points): 11 s on 16 vCPUs (AMD EPYC).", "r²SCAN single point with band energies (14 atoms, 192 k-points, bands at 186 k-points): 11 s on 16 vCPUs (AMD EPYC).", "r²SCAN+SOC single point with band energies, 4 runs (14 atoms, 192 k-points): from 21 s (bands at 40 k-points) to 51 s (bands at 229 k-points) on 16 vCPUs (AMD EPYC), summing to 2.7 min.", "r²SCAN+SOC single point with band energies, 3 runs (14 atoms, 192 k-points): from 55 s (bands at 182 k-points) to 1.9 min (bands at 181 k-points) on 16 vCPUs (Intel Xeon), summing to 4.5 min.", "BoltzTraP2, band interpolation and Boltzmann transport, 4 runs (14 atoms, 14 bands): from 37 s to 92 s (both of those: 1,278 irreducible k-points) on 4 vCPUs (AMD EPYC), summing to 4.2 min.", "BoltzTraP2, band interpolation and search for valleys (14 atoms, 14 bands, 740 irreducible k-points): 21 s on 4 vCPUs (Intel Xeon).", "Together these used 2.3 vCPU-hours."]}}